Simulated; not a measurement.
{"formula": "CaCrP2O7", "space_group": "P-1", "property": "phonon spectrum", "method": {"name": "harmonic phonons by finite displacements in r²SCAN+U", "program": "The DFT code for the forces and phonopy 4.13 for the interpolation, with our own scripts for the force constants and sums", "known_error": "In our tests of r²SCAN on magnetic insulators, mostly with a U, the highest optical frequency at Γ, without any longitudinal shift, was typically 1% from the measured one and at worst 35% (17 crystals), and the entropy, which lacks the spins' part, up to 22% too low (4)."}, "notes": ["The force constants are from frozen waves at 8 distinct wavevectors, on a superlattice that is at least 12 Å across.", "The LO–TO splitting is from Born charges and ε∞ found by perturbation theory with PBEsol+U, on the crystal as relaxed in PBEsol+U, with a U of 2.8 eV on Cr, so the longitudinal modes and the highest frequency are less sure than the rest.", "The optical frequencies at Γ are without the shift of the longitudinal modes.", "The sums over the modes are given whether or not the crystal survives to each temperature, and leave out anharmonicity, thermal expansion and the spins' part.", "An instability between the calculated wavevectors could be missed, as could a weak one to a uniform strain.", "The Debye temperature is that of a Debye spectrum with the same mean frequency, and can lie far from the usual one, which rests on the sound waves.", "The dispersion's lines are in the reciprocal axes of the conventional cell, and run from Γ up to the wave that doubles the primitive cell. A point with * is interpolated, which is least sure for the lowest branches, and can make a real mode imaginary. At ζ = 0 the longitudinal modes have their shift for that direction.", "Wavevectors q are in the reciprocal axes of the conventional cell.", "The remaining notes are on the crystal's structure and ground state.", "In our tests on oxides, the gap in r²SCAN with a U missed measured ones by 0.5 eV on average, and was about as often too wide as too narrow.", "r²SCAN+U can choose the wrong magnetic order, or give one to a crystal that really has none."], "structure": {"cell": {"a": 6.239, "b": 6.467, "c": 7.058, "alpha": 82.7, "beta": 88.43, "gamma": 68.1}, "sites": [["Ca", "2i", 0.2152, 0.2637, 0.3829], ["Cr", "2i", 0.2309, 0.8855, 0.836], ["P", "2i", 0.2638, 0.7747, 0.3739], ["P", "2i", 0.3319, 0.3493, 0.8822], ["O", "2i", 0.103, 0.988, 0.2534], ["O", "2i", 0.1458, 0.6207, 0.4585], ["O", "2i", 0.1639, 0.5911, 0.8713], ["O", "2i", 0.2477, 0.1986, 0.7831], ["O", "2i", 0.3865, 0.8498, 0.5186], ["O", "2i", 0.4257, 0.2486, 0.0852], ["O", "2i", 0.4479, 0.6307, 0.2345]], "relaxed_in": "r²SCAN+U (U = 1 eV on Cr)", "starting_structure": "a measured one from the Crystallography Open Database"}, "values": {"has_imaginary_modes": false, "highest_frequency_cm-1": 1232, "optical_frequencies_at_gamma_cm-1": [70, 104, 111, 114, 114, 132, 136, 150, 154, 171, 180, 185, 196, 198, 203, 218, 220, 228, 240, 244, 246, 284, 298, 308, 321, 321, 328, 346, 361, 366, 377, 392, 408, 440, 447, 464, 477, 522, 532, 533, 540, 547, 565, 568, 580, 607, 612, 731, 737, 938, 942, 1023, 1026, 1041, 1046, 1064, 1083, 1090, 1122, 1127, 1132, 1154, 1173], "highest_longitudinal_frequency_at_gamma_cm-1": 1232, "frequencies_at_zone_boundary_cm-1": {"q = (1/2, 1/2, 1/2)": [49, 73, 98, 104, 119, 125, 139, 142, 143, 148, 153, 177, 190, 191, 193, 202, 206, 215, 218, 224, 235, 244, 254, 270, 270, 277, 282, 289, 319, 333, 349, 360, 360, 377, 397, 403, 447, 451, 465, 479, 521, 524, 537, 538, 542, 575, 576, 589, 601, 618, 733, 752, 942, 950, 1028, 1030, 1044, 1044, 1070, 1078, 1085, 1087, 1148, 1155, 1182, 1225], "q = (1/2, 0, 1/2)": [50, 74, 87, 87, 92, 107, 125, 128, 134, 141, 143, 156, 174, 188, 190, 201, 203, 206, 214, 218, 223, 228, 241, 245, 281, 282, 306, 318, 318, 325, 359, 366, 373, 389, 397, 415, 444, 447, 460, 468, 515, 526, 538, 543, 552, 557, 580, 592, 609, 622, 735, 742, 956, 974, 1027, 1030, 1046, 1050, 1061, 1067, 1098, 1117, 1127, 1156, 1174, 1184], "q = (0, 1/2, 1/2)": [58, 105, 107, 109, 120, 126, 135, 144, 144, 151, 161, 169, 180, 181, 194, 200, 203, 212, 212, 222, 239, 254, 257, 265, 269, 281, 291, 301, 306, 320, 357, 367, 374, 374, 394, 410, 434, 443, 460, 471, 524, 534, 540, 542, 551, 558, 581, 588, 605, 618, 734, 738, 948, 957, 1025, 1026, 1044, 1045, 1063, 1071, 1089, 1094, 1149, 1173, 1198, 1203], "q = (0, 0, 1/2)": [59, 72, 72, 76, 90, 110, 123, 125, 131, 136, 152, 157, 169, 177, 184, 186, 199, 211, 214, 221, 237, 240, 250, 259, 282, 294, 316, 323, 323, 332, 355, 357, 374, 376, 393, 409, 442, 442, 466, 473, 528, 528, 534, 551, 558, 565, 574, 580, 611, 612, 731, 738, 947, 955, 1025, 1026, 1040, 1050, 1082, 1087, 1119, 1120, 1135, 1158, 1160, 1172], "q = (1/2, 0, 0)": [60, 79, 90, 105, 114, 116, 122, 131, 133, 139, 140, 145, 166, 176, 187, 188, 193, 201, 204, 214, 221, 238, 245, 254, 280, 290, 303, 313, 320, 327, 361, 362, 368, 397, 404, 407, 438, 457, 461, 465, 519, 526, 536, 542, 549, 553, 593, 595, 609, 623, 733, 742, 956, 961, 1025, 1032, 1043, 1045, 1070, 1091, 1103, 1122, 1122, 1146, 1170, 1184], "q = (0, 1/2, 0)": [66, 74, 78, 89, 115, 124, 140, 142, 145, 159, 165, 176, 183, 185, 186, 201, 207, 213, 224, 231, 242, 244, 257, 260, 276, 276, 282, 294, 310, 318, 350, 357, 368, 392, 395, 411, 438, 447, 465, 470, 530, 532, 534, 541, 553, 557, 577, 587, 605, 621, 734, 740, 943, 948, 1026, 1026, 1043, 1049, 1075, 1077, 1081, 1088, 1150, 1166, 1193, 1222], "q = (1/2, 1/2, 0)": [78, 80, 91, 102, 120, 128, 138, 146, 148, 152, 156, 162, 181, 189, 201, 205, 209, 216, 222, 225, 228, 240, 245, 259, 264, 282, 287, 296, 315, 331, 350, 355, 362, 374, 395, 401, 446, 454, 466, 473, 520, 526, 534, 537, 564, 570, 581, 590, 608, 609, 739, 747, 941, 944, 1027, 1030, 1042, 1048, 1066, 1079, 1085, 1091, 1149, 1159, 1184, 1221]}, "dispersion_cm-1": {"(ζ, 0, 0)": {"ζ = 0": [0, 0, 0, 70, 104, 112, 113, 121, 132, 136, 150, 154, 171, 180, 185, 196, 198, 212, 220, 220, 232, 240, 246, 256, 284, 298, 308, 321, 328, 328, 348, 361, 366, 386, 392, 408, 440, 448, 464, 477, 522, 532, 534, 547, 565, 567, 580, 596, 608, 612, 733, 737, 942, 961, 1025, 1026, 1046, 1052, 1083, 1090, 1110, 1122, 1127, 1138, 1172, 1173], "ζ = 1/4*": [42, 50, 83, 95, 100, 107, 110, 124, 131, 139, 151, 158, 167, 175, 178, 190, 196, 206, 214, 228, 230, 234, 242, 252, 284, 290, 312, 315, 320, 330, 355, 363, 366, 391, 399, 408, 440, 452, 462, 471, 521, 530, 534, 542, 555, 563, 586, 597, 609, 617, 735, 738, 949, 961, 1025, 1029, 1044, 1049, 1076, 1090, 1107, 1122, 1125, 1143, 1171, 1179], "ζ = 1/2": [60, 79, 90, 105, 114, 116, 122, 131, 133, 139, 140, 145, 166, 176, 187, 188, 193, 201, 204, 214, 221, 238, 245, 254, 280, 290, 303, 313, 320, 327, 361, 362, 368, 397, 404, 407, 438, 457, 461, 465, 519, 526, 536, 542, 549, 553, 593, 595, 609, 623, 733, 742, 956, 961, 1025, 1032, 1043, 1045, 1070, 1091, 1103, 1122, 1122, 1146, 1170, 1184]}, "(0, ζ, 0)": {"ζ = 0": [0, 0, 0, 70, 104, 111, 113, 118, 132, 136, 150, 156, 171, 180, 185, 196, 199, 203, 220, 220, 232, 240, 246, 250, 284, 304, 308, 321, 328, 341, 346, 361, 366, 392, 398, 418, 440, 447, 464, 481, 522, 532, 534, 545, 547, 565, 573, 580, 611, 612, 735, 737, 941, 942, 1023, 1026, 1046, 1051, 1070, 1083, 1090, 1127, 1132, 1149, 1173, 1220], "ζ = 1/4*": [40, 52, 74, 102, 109, 114, 125, 134, 142, 146, 160, 165, 170, 177, 184, 189, 199, 210, 217, 228, 235, 243, 250, 252, 279, 284, 306, 311, 321, 334, 349, 361, 367, 392, 395, 414, 439, 447, 464, 476, 525, 531, 535, 541, 550, 562, 574, 586, 607, 617, 734, 739, 942, 945, 1025, 1027, 1045, 1049, 1071, 1081, 1083, 1103, 1149, 1156, 1183, 1221], "ζ = 1/2": [66, 74, 78, 89, 115, 124, 140, 142, 145, 159, 165, 176, 183, 185, 186, 201, 207, 213, 224, 231, 242, 244, 257, 260, 276, 276, 282, 294, 310, 318, 350, 357, 368, 392, 395, 411, 438, 447, 465, 470, 530, 532, 534, 541, 553, 557, 577, 587, 605, 621, 734, 740, 943, 948, 1026, 1026, 1043, 1049, 1075, 1077, 1081, 1088, 1150, 1166, 1193, 1222]}, "(0, 0, ζ)": {"ζ = 0": [0, 0, 0, 70, 104, 112, 113, 118, 132, 136, 150, 158, 180, 185, 191, 196, 202, 218, 220, 222, 236, 240, 246, 250, 284, 298, 308, 321, 328, 329, 346, 361, 366, 382, 392, 412, 440, 448, 464, 478, 526, 532, 534, 547, 557, 565, 576, 580, 608, 612, 731, 737, 942, 958, 1024, 1026, 1044, 1046, 1083, 1090, 1116, 1125, 1127, 1148, 1166, 1173], "ζ = 1/4*": [35, 39, 54, 88, 91, 105, 120, 124, 131, 143, 147, 159, 175, 180, 181, 193, 201, 216, 220, 221, 235, 241, 247, 254, 282, 297, 312, 322, 324, 332, 348, 363, 366, 381, 393, 410, 439, 446, 465, 476, 526, 530, 534, 549, 557, 565, 575, 580, 610, 612, 731, 738, 945, 957, 1024, 1026, 1041, 1049, 1082, 1088, 1117, 1122, 1132, 1152, 1164, 1172], "ζ = 1/2": [59, 72, 72, 76, 90, 110, 123, 125, 131, 136, 152, 157, 169, 177, 184, 186, 199, 211, 214, 221, 237, 240, 250, 259, 282, 294, 316, 323, 323, 332, 355, 357, 374, 376, 393, 409, 442, 442, 466, 473, 528, 528, 534, 551, 558, 565, 574, 580, 611, 612, 731, 738, 947, 955, 1025, 1026, 1040, 1050, 1082, 1087, 1119, 1120, 1135, 1158, 1160, 1172]}}, "density_of_states": {"bin_width_cm-1": 100, "percent_of_modes": [5, 19, 16, 12, 8, 12, 3, 3, 0, 3, 11, 6, 1]}, "mean_frequency_cm-1": 486, "mean_frequency_by_element_cm-1": {"Ca": 196, "Cr": 229, "P": 645, "O": 519}, "debye_temperature_of_the_mean_frequency_K": 932, "widest_gap_cm-1": 186, "branch_groups": [{"branches": 36, "range_cm-1": [0, 421], "kinetic_energy_percent": {"O": 57, "Ca": 16, "Cr": 16, "P": 11}}, {"branches": 4, "range_cm-1": [434, 485], "kinetic_energy_percent": {"O": 90}}, {"branches": 10, "range_cm-1": [515, 624], "kinetic_energy_percent": {"O": 73, "P": 25}}, {"branches": 2, "range_cm-1": [730, 752], "kinetic_energy_percent": {"P": 50, "O": 50}}, {"branches": 2, "range_cm-1": [938, 993], "kinetic_energy_percent": {"O": 82, "P": 18}}, {"branches": 12, "range_cm-1": [1023, 1232], "kinetic_energy_percent": {"O": 68, "P": 32}}], "zero_point_energy_meV_per_atom": 90.4, "vibrational_free_energy_meV_per_atom": {"50 K": 90, "100 K": 89, "200 K": 81, "298 K": 67, "600 K": -8, "1000 K": -158}, "vibrational_entropy_J_per_K_mol_atoms": {"50 K": 1.0, "100 K": 4.1, "200 K": 10.9, "298 K": 16.7, "600 K": 30.1, "1000 K": 41.7}, "isochoric_heat_capacity_J_per_K_mol_atoms": {"50 K": 2.4, "100 K": 6.8, "200 K": 12.8, "298 K": 16.4, "600 K": 21.6, "1000 K": 23.5}, "isochoric_specific_heat_at_298_K_J_per_g_K": 0.679, "mean_on_site_force_constant_N_per_m": {"Ca": 111, "Cr": 206, "P": 1025, "O": 362}, "rms_displacement_along_one_axis_at_298_K_Å": {"Ca": 0.104, "Cr": 0.084, "P": 0.077, "O": 0.103}, "rms_displacement_along_one_axis_at_0_K_Å": {"Ca": 0.052, "Cr": 0.043, "P": 0.041, "O": 0.059}, "rms_displacement_by_axis_at_298_K_Å": {"Ca": {"a": 0.092, "b": 0.08, "c": 0.128}, "Cr": {"a": 0.077, "b": 0.074, "c": 0.099}, "P": {"a": 0.072, "b": 0.065, "c": 0.09}, "O": {"a": 0.094, "b": 0.088, "c": 0.118}}}, "ground_state": {"method": "r²SCAN+U", "program": "dft", "energy_above_hull_meV_per_atom": 15, "magnetic_order": "antiferromagnetic"}, "notes_on_the_results": {"notes": ["The zone's boundary is listed only where a wave doubles the cell. The softest mode there has 63% of its kinetic energy on O and 28% on Ca. O moves furthest.", "The forces are those of its calculated antiferromagnetic order at 0 K."]}, "run_times": {"this_property": ["r²SCAN+U single point, 298 runs (spin-polarised): from 39 s (44 atoms, 32 k-points) to 4.0 min (88 atoms, 16 k-points) on 16 vCPUs, summing to 7.6 h.", "PBEsol+U single point, 3 runs (44 atoms, spin-polarised): from 14 s (24 k-points) to 39 s (96 k-points) on 16 vCPUs (AMD EPYC), summing to 76 s.", "PBEsol+U search for the lowest filling of the orbitals (44 atoms, 6 k-points, spin-polarised, light settings): 13 s on 4 vCPUs (AMD EPYC).", "PBEsol+U relaxation (44 atoms, 24 k-points, spin-polarised, 9 steps): 34 s on 16 vCPUs (AMD EPYC).", "PBEsol+U single point with band energies, 2 runs (44 atoms, 96 k-points, spin-polarised): 61 s (bands at 45 k-points) and 75 s (bands at 82 k-points) on 16 vCPUs (AMD EPYC).", "PBEsol+U DFPT permittivity and Born charges with their ground state (44 atoms, 32 k-points, 128-point k-mesh for the field's response in a reduced basis, spin-polarised): 14 min on 32 vCPUs (AMD EPYC).", "phonopy, phonon spectrum and thermal properties from given force constants (22 atoms): 9 s on 4 vCPUs (AMD EPYC).", "phonopy, phonon density of states from given force constants (22 atoms): 4 s on 4 vCPUs (AMD EPYC).", "phonopy, phonon dispersion from given force constants (22 atoms): 2 s on 4 vCPUs (AMD EPYC).", "Together these used 129 vCPU-hours."]}}